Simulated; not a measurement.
{"formula": "VO", "space_group": "Pmmn", "property": "relaxed structure and ground state", "method": {"name": "optB88-vdW", "program": "VASP 6.6.1", "in_general": "The crystal is relaxed with density functional theory in VASP, a plane-wave PAW code, using optB88-vdW, a nonlocal van der Waals functional, with spin. DFT starts from a learned potential's guess (PET-MAD or PET-OMat) where that lies near the starting structure, and from the starting structure too where the guess goes far. A few collinear magnetic orders are tried wherever a moment survives, and the relaxation keeps the starting symmetry unless such an order lowers it. All this is at 0 K, for perfectly ordered crystals, without zero-point energy, spin–orbit coupling or a Hubbard U. VASP gives the energies, forces and stresses, and our own optimiser moves the atoms and the cell, with the stress corrected for the finite cutoff.", "caveats": ["This functional's exchange is a GGA's, which makes a magnetic insulator's gap far too narrow, or closes it. In our test rev-vdW-DF2 gave NiCl₂ 1.0 eV, where HSE06 gave 4.2.", "Real VO has many of both its V and its O sites empty. This is the ideal structure, with none empty."]}, "notes": ["This functional's exchange is a GGA's, which makes a magnetic insulator's gap far too narrow, or closes it. In our test rev-vdW-DF2 gave NiCl₂ 1.0 eV, where HSE06 gave 4.2."], "caution": "Some of these results are doubtful; see the notes after them.", "values": {"volume_Å3_per_atom": 9.47, "density_g_per_cm3": 5.87, "formation_energy_eV_per_atom": -1.958, "band_gap_eV": 0.6, "least_direct_gap_eV": 0.8, "magnetic_order": "antiferromagnetic", "net_spin_moment_μB_per_formula_unit": 0.0, "largest_atomic_spin_moment_μB": 1.72}, "structure": {"origin_choice": 2, "cell": {"a": 3.176, "b": 4.175, "c": 2.855}, "sites": [["V", "2a", 0.25, 0.25, 0.1876], ["O", "2b", 0.25, 0.75, 0.305]], "relaxed_in": "optB88-vdW", "starting_structure": "a calculated one from the Materials Project", "before_relaxation": {"space_group": "Fm-3m", "cell": {"a": 4.419}, "sites": [["V", "4a", 0, 0, 0], ["O", "4b", 0.5, 0.5, 0.5]]}}, "notes_on_the_results": {"notes": ["Relaxed VO: space group Pmmn, 4 atoms in the primitive cell, 9.47 Å³ per atom, 5.87 g/cm³", "The crystal began in space group Fm-3m with 2 atoms in the primitive cell, and lost some of that symmetry.", "Neighbours: V has 6 O (2 at 2.11, 2 at 2.12 and 2 at 2.15 Å) and 6 V (4 at 2.83 and 2 at 2.86 Å) [VO₆ octahedron, angles 84 to 97°]. O has 6 V (2 at 2.11, 2 at 2.12 and 2 at 2.15 Å).", "Formation energy: −1.958 eV per atom, from bcc V (space group Im-3m) and O₂ molecules.", "Magnetism: antiferromagnetic, with no net moment. Spins are opposed in all of the V–V pairs at 2.83 Å and in all at 2.86 Å. The spins form (001) layers 1.1 to 1.8 Å apart, two up and two down. In the usual cubic axes of the undistorted crystal, they are (110) layers. The pairs that O bridges at over 140° are V–O–V at 4.17 Å (162°), all parallel; and V–O–V at 4.27 Å (179°), all opposed. The moments within atomic spheres, whose radii are about 0.4 of each atom's shortest bond and so grow with it, are V ±1.72 μB.", "This is the lowest state found from 17 collinear starts. On the structure relaxed from parallel spins, rougher runs with fewer k-points give the states these energies in meV per V, by the share of V–V pairs that are opposed: 2/3 at 2.99 Å and 1/3 at 4.23 Å, −329; 2/3 at 2.99 Å and none at 4.23 Å, −306; 7/12 at 2.99 Å and half at 4.23 Å, −245; this order (half at 2.99 Å and 2/3 at 4.23 Å), −239; half at 2.99 Å and all at 4.23 Å, −184; parallel (1.3 μB on V), 0. With each relaxed and with the full k-points, this state lies 472 meV per V below parallel spins. The order that is lowest in the list was relaxed too, and ended clearly higher. The list leaves out further states, from −159 up.", "The starting symmetry leaves electrons in a partly filled degenerate level, which this order's lower symmetry splits. Parallel spins weren't found with it split alike, so the difference between the two isn't a coupling of spins alone, and isn't counted as one.", "Band gap (optB88-vdW): 0.60 eV, indirect. The least direct gap is 0.80 eV. That is in the zone of the magnetic cell, which is twice as large as the crystal's primitive cell and folds its bands."]}, "run_times": {"this_calculation": ["The learned potential PET-OMat, first guess at the structure, which DFT may not use (2 atoms): 6 s on 4 vCPUs (AMD EPYC).", "VASP, optB88-vdW single point, 29 runs: from 9 s (2 atoms, 432 k-points, spin-polarised, light settings) to 77 s (8 atoms, 280 k-points, spin-polarised) on 16 vCPUs, summing to 17 min.", "The learned potential PET-OMat, finite-difference Hessian to precondition DFT's relaxation, 8 runs: from 7 s (2 atoms) to 11 s (8 atoms) on 4 vCPUs, summing to 71 s.", "VASP, optB88-vdW relaxation, 8 runs (spin-polarised): from 82 s (4 atoms, 256 k-points, 3 steps) to 9.1 min (8 atoms, 240 k-points, 7 steps) on 16 vCPUs, summing to 26 min.", "VASP, optB88-vdW single point with band energies (8 atoms, 280 k-points, bands at 327 k-points, spin-polarised): 4.9 min on 16 vCPUs (Intel Xeon).", "Together these used 13 vCPU-hours."]}}